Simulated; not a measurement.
{"formula": "AgHg2AlTe4", "space_group": "I-42m", "property": "point defect", "of": {"defect": "Te vacancy"}, "method": {"name": "DD-RSH-CAM supercell at one k-point, with the atoms held where r²SCAN+rVV10 left them after a search in PBEsol, and corrected for its size", "program": "VASP 6.6.1, with our DFT code for the band gap and the permittivities, and pydefect 0.10.1 for the correction", "known_error": "Seven anion vacancies' levels were 0.2 eV from measured ones on average."}, "notes": ["Charges from +2 to 0 were calculated, in a supercell of 48 atoms whose images lie 11.9 Å apart. There, at one mean-value k-point, away from Γ, VASP relaxed eight defect structures with PBEsol, and then, with r²SCAN+rVV10, the best at each charge that the defect held. A relaxation stops, often at its first step in the second functional, once it is predicted to gain under 4 meV more in the first or 8 meV in the second, and that gain is counted. One that runs out of steps may have up to 50 meV left. The size correction (after Kumagai and Oba) uses a static permittivity of 14.5 to 18.3 by axis.", "Only the nearest neighbours are listed, so longer bonds may be left out.", "The remaining notes are on the crystal's structure and ground state.", "The ground state's two gaps alone don't show whether spin–orbit coupling has inverted the bands.", "r²SCAN+rVV10 puts Cu's and Ag's filled d levels too high, so such a compound's gap is typically 0.6 to 1.1 eV too narrow, and can close.", "With spin–orbit coupling a gap in r²SCAN+rVV10 is usually too narrow, unless the bands are inverted, so it needn't be nearer the real one than the gap without."], "caution": "Some of these results are doubtful; see the notes after them.", "values": {"host_band_gap_eV": 1.21, "stable_charges": null, "transition_levels": [{"charges": "+2/0", "above_valence_band_eV": null, "below_conduction_band_eV": null}]}, "structure": {"cell": {"a": 6.433, "c": 12.531}, "sites": [["Ag", "2a", 0, 0, 0], ["Hg", "4d", 0, 0.5, 0.25], ["Al", "2b", 0, 0, 0.5], ["Te", "8i", 0.2401, 0.2401, 0.3834]], "relaxed_in": "r²SCAN+rVV10", "starting_structure": "a calculated one from the Alexandria database"}, "ground_state": {"method": "r²SCAN+rVV10", "program": "our DFT code", "energy_above_hull_meV_per_atom": 2, "magnetic_order": "none"}, "notes_on_the_results": {"notes": ["VASP then ran DD-RSH-CAM on two of the defect's structures and on the perfect cell, with the atoms held. Those are the states that were stable in r²SCAN or might become so, and the hybrid hasn't tested any other charge. The valence-band top is the perfect cell's highest level, moved by r²SCAN's step from its k-point to the true top, and the gap of 1.2 eV is DD-RSH-CAM's by our DFT code. These values leave out spin–orbit coupling, which narrows the ground state's gap by 0.21 eV. DD-RSH-CAM's share of exact exchange falls from 100% at short range to 10% at long range, which is the inverse of the crystal's electronic permittivity, and is half way between at 0.4 Å.", "The study in r²SCAN has these doubts. A separate search, for the crystal's doping limits, found this defect lower, with a formation energy at the valence-band top of 2.88 eV at a charge of −2. So which charges are stable isn't settled, nor is any level or energy that this undercuts. The hybrid ran only on its structures, so a level beside a charge of −2 isn't settled here either.", "As the Fermi level rises through the gap, the defect's charge seems to go from +2 to 0. (+2/0) isn't settled: at a charge of +1, not every starting structure settled in the search for a distortion that traps its electron. Whatever that state's energy, the charges +2 and 0 cross 0.42 eV above the valence-band top and 0.79 eV below the conduction-band bottom. The charge of 0 may not be stable at all, since the state at a charge of +1 may lie lower. No negative state was found to be stable in the gap.", "Counting from the valence-band top, the study from r²SCAN+rVV10's energies, in HSE06's gap of 1.0 eV, has (+2/0) unsettled at 0.18 eV.", "At a charge of +2, its nearest Al (at first 2.63 Å away) moves about 0.7 Å outwards, its nearest Ag (at first 2.78 Å away) moves about 0.65 Å outwards, and its 2 nearest Hg (at first 2.82 Å away) move about 0.7 Å outwards. At a charge of 0, one Hg atom nearby moves 1.8 Å towards the site, and then has 1 Al at 2.64 Å and 1 Te at 3.17 Å.", "No run was made at a negative charge, since the search stops where PBEsol shows no level of the defect's own for more electrons, so such a state isn't ruled out. Not every starting structure settled in the search for a distortion that traps an electron at a charge of +2, so a lower state at a charge of +1 may have been missed."]}, "run_times": {"this_property": ["Our DFT code, r²SCAN DFPT permittivity and Born charges with their ground state (8 atoms, 147 k-points, further k-points of its own for the field's response): 45 s on 16 vCPUs (AMD EPYC).", "Our DFT code, RPA@r²SCAN dielectric matrix at one q-point with its ground state (8 atoms, 4 k-points, 1,082 empty bands, 150 eV screening cutoff): 28 s on 16 vCPUs (AMD EPYC).", "Our DFT code, DD-RSH-CAM single point (8 atoms, 75 k-points): 78 s on 16 vCPUs (AMD EPYC).", "Our DFT code, DD-RSH-CAM's screened stand-in single point with band energies (8 atoms, 75 k-points, bands at 2 k-points): 1.7 min on 16 vCPUs (AMD EPYC).", "Our DFT code, r²SCAN single point, 2 runs (8 atoms): 5 s (32 k-points) and 15 s (147 k-points) on 4 vCPUs (AMD EPYC).", "Our DFT code, r²SCAN single point with band energies, 3 runs (8 atoms): from 11 s (75 k-points, bands at 4 k-points) to 24 s (5×5×5 k-mesh, bands at 61 k-points) on 4 vCPUs (AMD EPYC), summing to 50 s.", "Our DFT code, HSE06 single point with band energies (8 atoms, 75 k-points, bands at 2 k-points): 68 s on 16 vCPUs (AMD EPYC).", "Our DFT code, HSE06 single point (8 atoms, 75 k-points): 53 s on 16 vCPUs (AMD EPYC).", "Our DFT code, r²SCAN DFPT Γ-point phonons, permittivity and Born charges with their ground state (8 atoms, 147 k-points, further k-points of its own for the field's response): 84 s on 16 vCPUs (AMD EPYC).", "pydefect, finite-size charge corrections, 11 runs: 2 to 4 s each on 4 vCPUs, summing to 28 s.", "Its runs, timed or not, include those on the perfect crystal, and the semilocal search for the defect's structures."]}}